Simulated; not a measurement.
{"formula": "MgZnTe2", "space_group": "Cm", "property": "lattice thermal conductivity", "of": {"temperature_K": 600}, "method": {"name": "the phonons' Boltzmann equation with three-phonon, four-phonon and isotope scattering, and wave-like tunnelling between branches, on forces from r²SCAN+rVV10", "program": "The DFT code, phono3py 4.13 and FourPhonon 1.3, with our own scripts for the force constants", "known_error": "In our tests near 300 K, some in PBEsol, crystals that were too anharmonic for this method or had imaginary modes came out at 0.3 to 4 times the measured value."}, "notes": ["Mg and Zn are ordered here on sites with like surroundings, over which a real sample may mix them at random. The conductivity is the ordered model's. Scattering by disorder is left out, so the disordered alloy's may be several times lower, above all where it mixes unlike masses.", "An element's sites are numbered in the order in which the structure lists them.", "Wavevectors q are in the reciprocal axes of the conventional cell.", "The values leave out spin–orbit coupling.", "The remaining notes are on the crystal's structure and ground state.", "The gap in r²SCAN+rVV10 is typically 20 to 30% too narrow, by our tests.", "With spin–orbit coupling a gap in r²SCAN+rVV10 is usually too narrow, so it needn't be nearer the real one than the gap without."], "caution": "Some of these results are doubtful; see the notes after them.", "structure": {"cell": {"a": 16.352, "b": 4.411, "c": 7.682, "beta": 117.47}, "sites": [["Mg", "2a", 0, 0, 0], ["Mg", "2a", 0.2435, 0, 0.9087], ["Zn", "2a", 0.4933, 0, 0.4899], ["Zn", "2a", 0.7493, 0, 0.4176], ["Te", "2a", 0.0528, 0, 0.7055], ["Te", "2a", 0.3096, 0, 0.3157], ["Te", "2a", 0.5658, 0, 0.2431], ["Te", "2a", 0.8096, 0, 0.8002]], "relaxed_in": "r²SCAN+rVV10", "starting_structure": "a calculated one from the Alexandria database"}, "values": {"conductivity_W_per_m_K": null}, "ground_state": {"method": "r²SCAN+rVV10", "program": "dft", "energy_above_hull_meV_per_atom": 23, "magnetic_order": "none"}, "notes_on_the_results": {"notes": ["The conductivity isn't settled, since in displacements as large as thermal motion's at 600 K the cubic forces are 31.8% of the harmonic ones, and we trust force constants of the lattice at rest only up to 30%. Its phonons' widths are on average 2.9% of their frequencies. The fitted force constants give no imaginary phonon.", "The solution itself came to 3.56 W/(m K), as a mean over directions. That and the figures below may be far off, and count as no values. In our tests, crystals that were too anharmonic mostly came out at 0.4 to 0.9 times their measured conductivities, but CuI at 4 times. The force constants were fitted to the forces in 178 randomly displaced supercells, with Born charges found by perturbation theory with r²SCAN.", "By direction, the solution came to 3.57 W/(m K) along a, 3.81 along b and 3.37 along c.", "The heat capacity is 1.33 MJ/(m³ K). In displacements as large as classical thermal motion's, the cubic forces are 32% of the harmonic ones. The strongest bonds set that figure, which says little of a loosely held atom. Over all the modes, most of which carry little heat, the phonons' widths are on average 2.9% of their frequencies, and would be 1.1% without four-phonon scattering. Four-phonon collisions make 31% of the scattering of those that carry the heat.", "Half of the heat is carried by phonons below 31 cm⁻¹, and nine tenths below 74, in a spectrum that reaches 300 and whose widest gap runs from 191 to 247. Half is carried by free paths of over 63 nm, in modes that hold 1.1% of the heat capacity. Half is carried by phonons that are faster than 1.8 km/s, and half by those that live longer than 33 ps. These medians follow whichever modes still carry the heat, so more scattering can raise them.", "By frequency, 21% of the heat is carried below 20 cm⁻¹, and from there, in steps of 10 cm⁻¹, the shares are 28, 15, 10, 8, 6, 4, 3 and 2%, with 3% above 100. By branch, counted from the lowest at each wavevector, the first 6 carry 24, 28, 20, 3, 3 and 4%, and the other 18 together 17%.", "These are the 8 modes with the largest shares of the heat on this mesh of 1,350 wavevectors, each with its number of equivalent wavevectors, its frequency, speed and lifetime, and their joint share: branch 3 at q = (1/5, 1/15, 0), ×4, 25 cm⁻¹, 3.6 km/s, 70 ps, 2.0%; branch 3 at q = (0, 0, 1/9), ×2, 21 cm⁻¹, 3.8 km/s, 97 ps, 1.8%; branch 3 at q = (1/5, 0, 0), ×2, 20 cm⁻¹, 4.2 km/s, 88 ps, 1.8%; branch 3 at q = (0, 1/15, 0), ×2, 19 cm⁻¹, 3.7 km/s, 90 ps, 1.7%; branch 3 at q = (1/5, 1/15, −1/9), ×4, 27 cm⁻¹, 3.6 km/s, 58 ps, 1.7%; branch 3 at q = (0, 1/15, 1/9), ×4, 28 cm⁻¹, 3.6 km/s, 53 ps, 1.6%; branch 3 at q = (1/5, 0, −1/9), ×2, 20 cm⁻¹, 3.7 km/s, 86 ps, 1.6%; branch 2 at q = (1/5, 0, −1/9), ×2, 11 cm⁻¹, 2.1 km/s, 220 ps, 1.3%. The modes nearest Γ also stand for the longer waves that the mesh misses, so their shares, and those of the lowest frequencies, depend on the mesh. The four-phonon rates are sampled at random, so the lifetime and share of a mode that is scattered mostly that way can be far off.", "It would be 51% higher without four-phonon scattering, 1% higher with one isotope of each element, and 1% lower by relaxation times, which treat every collision as resisting the flow. Tunnelling between modes gives 3% of it, or 0.11 W/(m K), which is left out of the shares of the heat above. Our own correction for the longest sound waves, which phono3py's mesh samples poorly, gives 10% of the conductivity. In grains of 100 nm, whose walls scatter every phonon, it is 2.17 W/(m K), or 61% as much. That includes 0.12 W/(m K) of tunnelling, which was calculated again with the walls' scattering added to the modes' widths. Of the heat in those grains, tunnelling aside, half is carried below 42 cm⁻¹ and nine tenths below 85, and the lowest three branches carry 58%. With tunnelling, the conductivity within such a grain is 2.13 W/(m K) along a, 2.46 along b and 1.99 along c. Tunnelling isn't calculated again for the mean values without four-phonon scattering and with one isotope of each element, but is held at 0.11 W/(m K).", "By the fitted force constants, the lowest optical mode at Γ is 38 cm⁻¹, moving the atoms mostly along b, with 77% of its kinetic energy on Te (37% on Te4 and 20% on Te3), 12% on Zn and 11% on Mg; and the lowest mode of the waves that double the cell, at the zone-boundary point q = (1, 0, 0), is 31 cm⁻¹, moving the atoms mostly along c, with 74% of its kinetic energy on Te (38% on Te1 and 30% on Te3) and 19% on Zn (18% on Zn1). Under 40 cm⁻¹ the fit can be off by tens of cm⁻¹, and can hide a weak instability. A mode can be low because its atoms are heavy, so these shares needn't show which atom is held most loosely.", "A separate calculation of its harmonic spectrum, by frozen waves, found no imaginary mode at its own wavevectors.", "The remaining notes are on the crystal's structure and ground state.", "Another structure of this formula, one from Alexandria in space group I-42d, lies 7 meV per atom below the crystal."]}, "run_times": {"this_property": ["Drawing of randomly displaced supercells: 2 s on 4 vCPUs (AMD EPYC).", "r²SCAN+rVV10 single point, 142 runs: from 6 s (32 atoms, 2×2×2 k-mesh) to 25 s (40 atoms, 18 k-points) on 16 vCPUs (AMD EPYC), summing to 27 min.", "r²SCAN+rVV10 single point, 40 runs (24 atoms): from 16 s (2×2×2 k-mesh) to 22 s (8 k-points) on 4 vCPUs (AMD EPYC), summing to 13 min.", "r²SCAN DFPT permittivity and Born charges with their ground state (8 atoms, 60 k-points, 270-point k-mesh for the density and further k-points of its own for the field's response): 78 s on 16 vCPUs (AMD EPYC).", "phono3py and FourPhonon, phonon Boltzmann transport with three-phonon scattering and randomly sampled four-phonon processes, after a fit of force constants to given forces (8 atoms, 1,350 three-phonon q-points): 7.3 min on 16 vCPUs (AMD EPYC).", "Together these used 10 vCPU-hours."]}}